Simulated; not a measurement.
{"series": "Guests making the same hops into vacancies of amorphous Ru₄₆W₂₈N₂₆, in which only the guest changes", "guest": "Na", "host": "amorphous Ru₄₆W₂₈N₂₆", "what": "One Na atom on a site of Ru or W, hopping into a vacancy of that site's element beside it. A real glass needn't diffuse by vacancies, which can close up, above all when it's warm.", "method": "Plane-wave PAW DFT in our DFT code, in neutral cells at the host's own lattice, with a Gaussian smearing of 0.1 eV and no vibrational terms. r²SCAN relaxed the atoms to about 0.025 eV/Å, and ran climbing-image elastic bands to 0.06, at the one k-point (¼, ¼, ¼) and without the program's default test that a top has only one unstable direction. Its energies are single points with a search for lower electronic states, on a shifted 2×2×2 mesh, with a smooth cutoff centred on 510 eV, and are extrapolated to no smearing. PBEsol and RPBE have the same structures, scaled to the host's volume in that functional, with no relaxation or search of their own, so a very low barrier can come out negative. They start from r²SCAN's state, or for a foreign guest from V to Ni afresh, with a moment on it.", "search": "The learned potential PET-MAD-S 1.6 tried 24 random vacancies, each with up to three of its nearest like atoms. 22 stayed open at both ends of a hop with a barrier, and each took its easiest such hop. r²SCAN ran 12 of them for the host's own atom, and these are among those that it confirmed. So they aren't a fair sample of all its sites, and probably favour that atom over a guest. A guest starts from that atom's band. The potential also relaxed three bowed paths for it, and r²SCAN ran the lowest that went another way, if that was about as low. Other neighbours' hops, and the vacancy's way back round the guest, weren't tried.", "definitions": "The substitution energy is that of exchanging a host atom for the guest, with both elements as reservoirs. It and the binding count from any lower state to which the host relaxed once its atom was put back (host_settled_by_eV). A vacancy's formation energy is against its own element too. The binding is positive where the guest makes the vacancy cheaper to form. The barrier is the path's top over its start. The activation over the host's own atom is the guest's barrier, less that atom's on the same hop and less the binding. An element's reference is its crystal, relaxed in each functional: body-centred cubic Na; hexagonal close-packed Ru; body-centred cubic W. A rate is (kT/h) exp(−barrier/kT), with that prefactor assumed, for a guest that is already at the start. It ignores the hop back, and so is no rate of diffusion. Neighbours lie within 0.45 Å of the sum of the two covalent radii. Charges and volumes are Bader's, and are null where the program warned of unstable basins at or beside the guest, and for Be, whose charges proved erratic. Moments are Hirshfeld's, and in a host that is otherwise no magnet a small one on the cell alone may be an artefact. atoms_near lists those within 3.6 Å of the guest, by their x, y and z from it in Å. band is at the one k-point, and gives each image's distance of the guest from its start in Å, and its energy in eV. Of the other bands, an unfinished one was usually stopped as too high, so its top is no saddle, and one to no well ends under 0.05 eV below its top. band's_warnings are the program's own codes. estimated_change_at_a_relaxed_volume_eV comes from the pressures and the bulk modulus, and isn't included in any value.", "lab_check": "This sort of host hasn't been checked. In metallic glasses, changes between guests in the main method's mean activation over the host's own atom missed those in measured activation energies of diffusion by 105% of their size.", "known_errors": "Sites differ, and one guest's barriers in one host scatter by a median 60% of their mean. A missed path leaves a barrier too high. Twice as many bowed paths from another seed moved 48 barriers by a mean of 0.000 eV (0.0% of their mean size). Going from the one k-point to the mesh moved 1309 barriers of voids and vacancies by a mean of 0.05 eV (5% of their mean size), and a 3×3×3 mesh then moved 16 voids' barriers by a mean of 0.02 eV (1% of their mean size). VASP's r²SCAN, on the same structures, differed from 23 barriers by a mean of 0.005 eV (0.5% of their mean size). The test of a top's order left 13 voids' barriers unchanged, 12 of them in metallic glasses. Three more, in trial cells of nitrides, gave no comparison, as the repeat found a lower start. No larger cell was tried.", "the_host": {"cells": "3 periodic cells with no surface, chosen from four or five for a low energy and no strong Bragg peak, though so small a cell can be partly ordered or demixed. Learned potentials quenched them from the melt (NEP89, under 1 GPa, at about 9 and 30 K/ps; PET-MAD-S 1.6 at about 200 K/ps), with springs to keep hot anions from pairing. The learned PET-MAD-S 1.6 annealed each briefly and kept whichever of 400 or more local disturbances, swaps of unlike atoms among them, lowered it, and r²SCAN relaxed it to about zero stress. Such a glass can still settle further, and a deposited film can be more porous, less pure or crystalline.", "atoms_in_a_cell": {"N": 28, "Ru": 50, "W": 30}, "in_r²SCAN_without_spin": {"density_g_cm3": 13.04, "one_cell's_rough_bulk_modulus_GPa": 260, "states_at_the_Fermi_level_per_eV_and_atom": 0.58, "mean_Bader_charges_e": {"N": -1.32, "Ru": -0.07, "W": 1.34}}}, "over_the_hops": {"on_Ru_sites": {"substitution_energy_eV": {"count": 2, "mean": {"r²SCAN": 1.35, "PBEsol": 1.69, "RPBE": 1.51}, "r²SCAN's_range": [0.5, 2.2], "r²SCAN's_standard_error": 0.85, "methods'_agreement_beyond_0.05_eV": {"on_each_member's_sign": {"agree": 2, "disagree": 0}, "on_each_pair's_order": {"agree": 1, "disagree": 0}}}, "binding_to_the_vacancy_eV": null, "barrier_eV": null, "activation_over_the_host's_own_atom_eV": null}, "on_W_sites": {"substitution_energy_eV": {"count": 2, "mean": {"r²SCAN": 1.51, "PBEsol": 2.01, "RPBE": 1.68}, "r²SCAN's_range": [1.49, 1.54], "r²SCAN's_standard_error": 0.02, "methods'_agreement_beyond_0.05_eV": {"on_each_member's_sign": {"agree": 2, "disagree": 0}, "on_each_pair's_order": {"agree": 0, "disagree": 0, "too_close_to_tell": 1}}}, "binding_to_the_vacancy_eV": {"count": 1, "mean": {"r²SCAN": -0.75, "PBEsol": -0.82, "RPBE": -0.57}, "methods'_agreement_beyond_0.05_eV": {"on_each_member's_sign": {"agree": 1, "disagree": 0}}}, "barrier_eV": {"count": 1, "mean": {"r²SCAN": 0.19, "PBEsol": 0.14, "RPBE": 0.17}, "methods'_agreement_beyond_0.05_eV": {"on_each_member's_sign": {"agree": 1, "disagree": 0}}}, "activation_over_the_host's_own_atom_eV": {"count": 1, "mean": {"r²SCAN": -0.5, "PBEsol": -0.6, "RPBE": -0.65}, "methods'_agreement_beyond_0.05_eV": {"on_each_member's_sign": {"agree": 1, "disagree": 0}}}}}, "hops": [{"hop": 1, "cell": 1, "between_sites_of": "W", "no_barrier": "From both sites the guest relaxed to within 1 Å of one place, so it makes no hop between them.", "no_binding": "The guest's places with and without the vacancy are 2.8 Å apart, so the difference between two sites would count as binding.", "doubts": ["At the start, the guest lies over 1 Å from its place in the hop of the host's own atom."], "substitution_energy_eV": {"r²SCAN": 1.54, "PBEsol": 2.08, "RPBE": 1.69}, "barrier_of_the_host's_own_atom_eV": {"r²SCAN": 1.16, "PBEsol": 1.02, "RPBE": 1.23}, "vacancy's_formation_energy_with_no_guest_eV": {"PBEsol": 1.94, "RPBE": 1.07}, "in_r²SCAN": {"with_no_vacancy": {"distance_from_the_site_Å": 0.5, "neighbours": {"N": {"count": 2, "shortest_Å": 2.12, "mean_Å": 2.22}, "Ru": {"count": 10, "shortest_Å": 2.72, "mean_Å": 3.07}, "W": {"count": 2, "shortest_Å": 2.95, "mean_Å": 3.14}}, "charge_e": 0.79, "volume_Å³": 7.1, "moment_μB": 0.0}, "at_the_start": {"neighbours": {"N": {"count": 3, "shortest_Å": 2.46, "mean_Å": 2.57}, "Ru": {"count": 2, "shortest_Å": 2.85, "mean_Å": 3.0}, "W": {"count": 5, "shortest_Å": 3.14, "mean_Å": 3.36}}, "charge_e": 0.86, "volume_Å³": 9.1, "moment_μB": 0.0, "atoms_near": "N -0.17 1.81 -1.65; N 0.33 -2.27 0.99; N -1.36 -1.88 -1.50; N 2.57 0.71 -0.99; Ru -1.33 -2.50 0.34; N 2.27 -0.73 1.74; N 0.88 -0.51 -2.79; N -1.49 2.19 1.52; W 1.55 2.42 -1.25; Ru 0.58 -1.44 2.74; W 2.44 -1.34 -1.72; W -0.95 3.13 -0.09; W -3.02 -0.93 -1.38; N 1.04 3.38 0.27; N -2.17 0.38 -2.80"}}}, {"hop": 2, "cell": 1, "between_sites_of": "W", "barrier_eV": {"r²SCAN": 0.19, "PBEsol": 0.14, "RPBE": 0.17}, "end_over_start_eV": {"r²SCAN": -1.18, "PBEsol": -1.31, "RPBE": -1.08}, "substitution_energy_eV": {"r²SCAN": 1.49, "PBEsol": 1.93, "RPBE": 1.67}, "binding_to_the_vacancy_eV": {"r²SCAN": -0.75, "PBEsol": -0.82, "RPBE": -0.57}, "activation_over_the_host's_own_atom_eV": {"r²SCAN": -0.5, "PBEsol": -0.6, "RPBE": -0.65}, "barrier_of_the_host's_own_atom_eV": {"r²SCAN": 1.44, "RPBE": 1.39}, "log10_of_the_hop's_rate_per_s": {"100 °C": {"r²SCAN": 10.3, "PBEsol": 11.0, "RPBE": 10.6, "spread": 0.7}, "400 °C": {"r²SCAN": 11.7, "PBEsol": 12.1, "RPBE": 11.9, "spread": 0.4}}, "in_r²SCAN": {"with_no_vacancy": {"distance_from_the_site_Å": 0.1, "neighbours": {"N": {"count": 3, "shortest_Å": 2.2, "mean_Å": 2.3}, "Ru": {"count": 9, "shortest_Å": 2.63, "mean_Å": 2.98}, "W": {"count": 5, "shortest_Å": 2.95, "mean_Å": 3.13}}, "charge_e": 0.79, "volume_Å³": 6.3, "moment_μB": 0.0}, "at_the_start": {"neighbours": {"N": {"count": 3, "shortest_Å": 2.17, "mean_Å": 2.28}, "Ru": {"count": 8, "shortest_Å": 2.82, "mean_Å": 3.03}, "W": {"count": 3, "shortest_Å": 3.05, "mean_Å": 3.14}}, "charge_e": 0.81, "volume_Å³": 6.9, "moment_μB": 0.0}, "at_the_top": {"neighbours": {"N": {"count": 3, "shortest_Å": 2.06, "mean_Å": 2.15}, "Ru": {"count": 6, "shortest_Å": 2.86, "mean_Å": 3.16}, "W": {"count": 3, "shortest_Å": 3.21, "mean_Å": 3.31}}, "charge_e": 0.84, "volume_Å³": 7.5, "moment_μB": 0.0, "atoms_near": "N 1.29 -1.58 0.34; N -1.84 0.29 -1.03; N 1.23 1.88 -0.24; Ru 1.88 1.55 1.50; Ru -0.36 2.79 0.67; N -1.20 -2.54 -0.92; Ru -2.68 -1.40 -0.18; W -2.57 1.90 -0.28; Ru 0.08 -3.16 0.60; W 2.11 -1.73 1.92; W -1.85 -0.42 -2.81; Ru 0.10 -2.44 -2.38; N 2.37 0.20 -2.54; Ru -2.02 -1.84 2.29"}, "moving_most_across_the_top": "the guest", "at_the_end": {"neighbours": {"N": {"count": 4, "shortest_Å": 2.23, "mean_Å": 2.31}, "Ru": {"count": 7, "shortest_Å": 2.89, "mean_Å": 3.17}, "W": {"count": 3, "shortest_Å": 3.14, "mean_Å": 3.38}}, "charge_e": 0.84, "volume_Å³": 7.4, "moment_μB": 0.0}, "jump_Å": 2.14, "neighbours_left_behind": 8, "other_atoms_that_moved_over_1_Å": [], "band": [[0.0, 0.0], [0.1, 0.01], [0.3, 0.06], [0.8, 0.15], [1.4, -0.03], [1.7, -0.34], [2.1, -0.64], [2.2, -0.7], [2.2, -0.86], [2.2, -1.06], [2.1, -1.15]], "moved_with_spin": false, "rise_in_the_cell's_pressure_from_start_to_top_GPa": 0.26, "estimated_change_at_a_relaxed_volume_eV": {"barrier": 0.0}}}, {"hop": 3, "cell": 2, "between_sites_of": "Ru", "no_barrier": "From both sites the guest relaxed to within 1 Å of one place, so it makes no hop between them.", "no_binding": "The guest's places with and without the vacancy are 1.8 Å apart, so the difference between two sites would count as binding.", "doubts": ["At the start, the guest lies over 1 Å from its place in the hop of the host's own atom."], "substitution_energy_eV": {"r²SCAN": 2.2, "PBEsol": 2.62, "RPBE": 2.37}, "barrier_of_the_host's_own_atom_eV": {"r²SCAN": 1.18, "PBEsol": 1.12, "RPBE": 1.26}, "vacancy's_formation_energy_with_no_guest_eV": {"r²SCAN": 0.17, "PBEsol": 0.48, "RPBE": 0.08}, "in_r²SCAN": {"with_no_vacancy": {"distance_from_the_site_Å": 0.1, "neighbours": {"N": {"count": 1, "shortest_Å": 2.11, "mean_Å": 2.11}, "Ru": {"count": 9, "shortest_Å": 2.56, "mean_Å": 2.88}, "W": {"count": 3, "shortest_Å": 2.76, "mean_Å": 2.84}}, "charge_e": 0.74, "volume_Å³": 6.2, "moment_μB": 0.0}, "at_the_start": {"neighbours": {"N": {"count": 2, "shortest_Å": 2.19, "mean_Å": 2.31}, "Ru": {"count": 6, "shortest_Å": 2.76, "mean_Å": 2.96}, "W": {"count": 5, "shortest_Å": 2.96, "mean_Å": 3.29}}, "charge_e": 0.8, "volume_Å³": 7.3, "moment_μB": 0.0, "atoms_near": "N -2.02 -0.22 0.82; N -1.11 -0.75 -2.02; Ru 2.61 0.68 -0.58; Ru 2.08 -1.07 1.46; Ru -1.96 1.93 0.46; Ru 1.14 -2.59 -0.49; W -2.76 0.08 -1.04; N 1.98 0.01 -2.32; W 0.62 3.11 -0.49; W 0.56 -1.40 -2.87; Ru 0.06 -2.52 2.04; Ru 1.05 1.71 -2.70; W 1.96 1.51 2.29; N 2.40 2.39 0.48"}}}, {"hop": 4, "cell": 3, "between_sites_of": "Ru", "no_barrier": "The guest hardly rests at its start, as its path rises by under 0.05 eV, on the band or in the single points.", "no_binding": "The pair falls from its start with hardly any barrier, so that is no resting place.", "doubts": ["Some of these results are doubtful; see the notes after them."], "substitution_energy_eV": {"r²SCAN": 0.5, "PBEsol": 0.75, "RPBE": 0.65}, "barrier_of_the_host's_own_atom_eV": {"r²SCAN": 0.61, "PBEsol": 0.64, "RPBE": 0.46}, "host_settled_by_eV": {"r²SCAN": 0.37}, "in_r²SCAN": {"with_no_vacancy": {"distance_from_the_site_Å": 0.5, "neighbours": {"N": {"count": 2, "shortest_Å": 2.33, "mean_Å": 2.43}, "Ru": {"count": 6, "shortest_Å": 2.67, "mean_Å": 2.93}, "W": {"count": 6, "shortest_Å": 2.73, "mean_Å": 3.21}}, "charge_e": 0.77, "volume_Å³": 7.1, "moment_μB": 0.0}, "at_the_start": {"neighbours": {"N": {"count": 3, "shortest_Å": 2.26, "mean_Å": 2.33}, "Ru": {"count": 5, "shortest_Å": 2.61, "mean_Å": 2.97}, "W": {"count": 5, "shortest_Å": 2.81, "mean_Å": 3.07}}, "charge_e": 0.8, "volume_Å³": 6.9, "moment_μB": 0.0}}, "notes_on_the_results": {"doubts": ["The host settled by 0.4 eV around this guest, so its cell is no longer quite the one that other guests met."]}}], "run_times": ["r²SCAN relaxations and elastic bands in our DFT code, for a hop into a vacancy, 3 runs (107 atoms): 35 to 79 s each on one H200.", "searches for lower electronic states, and single points in r²SCAN, PBEsol and RPBE, in our DFT code, 6 runs (107 to 108 atoms): 39 to 167 s each on one H200.", "a search for paths on the learned potential PET-MAD-S 1.6, 4 runs (107 atoms): 41 to 462 s each on 4 vCPUs (AMD EPYC, Intel Xeon).", "r²SCAN relaxations and elastic bands in our DFT code, for a hop into a vacancy, 5 runs (107 atoms): 21 to 58 s each on one H100.", "searches for lower electronic states, and single points in r²SCAN, PBEsol and RPBE, in our DFT code, 10 runs (107 to 108 atoms): 37 to 122 s each on one H100.", "r²SCAN relaxations in our DFT code, of a guest on the host's site, 4 runs (108 atoms): 189 to 383 s each on 8 vCPUs (AMD EPYC 9755).", "r²SCAN relaxation of an element's crystal in our DFT code, 3 runs (1 to 2 atoms): 8 to 12 s each on 8 vCPUs (AMD EPYC).", "PBEsol relaxation of an element's crystal in our DFT code, 3 runs (1 to 2 atoms): 6 to 9 s each on 8 vCPUs (AMD EPYC).", "RPBE relaxation of an element's crystal in our DFT code, 3 runs (1 to 2 atoms): 7 to 8 s each on 8 vCPUs (AMD EPYC)."]}